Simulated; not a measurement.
{"material": "Pm-3m ScAl₃(100) on Im-3m Cr(100)", "family": "joints between two conductors", "design": {"substrate": "Cr", "film": "ScAl3", "fit": 1}, "method": "One abrupt interface between two stoichiometric slabs in vacuum, at 0 K, with the film strained to the substrate. Indices are on the axes of each space group's standard setting. Each crystal was relaxed beforehand in r²SCAN+rVV10 in VASP. The learned potential PET-MAD ranked its faces and endings, and with D3 chose the arrangement, and but for magnetic metals and some other magnets set the film's thinning and inner displacements and each slab's far face, which DFT holds as they are. r²SCAN+rVV10 in our DFT code (PAW, 480 eV, dipole correction) relaxed up to 6 Å on each side of the interface, and the same atoms of each slab alone, for up to three pairs of endings. The values are those of the pair with the highest work of separation less the cost of its two cuts, which is the potential's less what the bare slabs gain in DFT.", "check_against_measurements": {"summary": "The works were compared with published values for 30 pairs. The 6 pairs of solid elements, whose values rest on estimated surface energies, were 0.27 J/m² off (root mean square), but the 24 of a metal on a carbide, nitride or boride, mostly measured as liquid drops and then raised by 28% (the median by which the solid metals' calculated surface energies exceed their liquids' measured surface tensions), were 1.3 J/m² too high on average, and their differences hardly beat predicting none (1.15 against 1.26 J/m²). The work functions of 41 faces, nearly all of elements, were 0.31 eV off, and 0.11 eV too low on average. Works between other compounds, and the distance, are unchecked. About a fifth of the library was added after this comparison: most of its magnets, ordered alloys and semimetals, every crystal of over 24 atoms, and those with Pr, Nd or a noble gas.", "properties": {"work of separation": {"bar": "missed, with an error in a change of 1.18 J/m², against a bar of 0.45 and 1.44 for predicting no change", "least_change_taken_as_resolved": "1.45 J/m²"}, "contact potential": {"bar": "missed, with an error in a change of 0.41 eV, against a bar of 0.30 and 0.82 for predicting no change", "least_change_taken_as_resolved": "0.45 eV"}}}, "warnings": ["r²SCAN makes chromium's moments several times too large, and its real order is a spin-density wave, so these values needn't be real chromium's.", "Chromium's calculated lattice constant is 2.3% over the measured one, so the strains aren't real chromium's.", "Nothing tests how far the two crystals would react in time, or whether this interface could be grown. Other faces, endings or oxygen contents can give very different values."], "substrate": {"formula": "Cr", "space_group": "Im-3m", "lattice_lengths_A": [2.951, 2.951, 2.951], "face": "(100)", "cells_in_the_ending": 1, "outer_planes_before_relaxing": "Cr, Cr at 1.5 Å, Cr at 3.0 Å", "space_group_note": "The group is that without the spins. The cell was relaxed in a magnetic order of lower symmetry.", "bare_work_function_eV": 3.84}, "film": {"formula": "ScAl3", "space_group": "Pm-3m", "lattice_lengths_A": [4.079, 4.079, 4.079], "face": "(100)", "cells_in_the_ending": 1, "outer_planes_before_relaxing": "Al₂, ScAl at 2.0 Å", "on_the_relaxed_bare_face": "each element's outermost atom lies at a depth of 0.0 Å for Al and 2.1 Å for Sc", "note": "The lattice lengths are the unstrained crystal's, and the bare levels the strained film's.", "bare_work_function_eV": 4.48}, "fit": "1 cell of ScAl₃(100) on 2 of Cr(100), with [001] along [011], in 17.4 Å² and 28 atoms; the film is strained by +2.3% and +2.3% in the plane and −1.3% along its normal", "values": {"work_of_separation_J_per_m2": 4.07, "shortest_distance_across_A": 2.62, "contact_potential_eV": 0.64}, "standard_errors": {}, "definitions": {"work_of_separation_J_per_m2": "The energy to part the interface into two relaxed slabs, with the film still strained.", "shortest_distance_across_A": "The shortest distance between an atom of the substrate and one of the film.", "contact_potential_eV": "The film's work function less the substrate's, on the bare faces that join."}, "search": ["the learned potential PET-MAD, with D3's dispersion, relaxed 32 placings of 2 pairs of endings, and has a work of separation of 5.01 J/m² for this one", "Cr ends, before relaxing and in one cell of its face, in Cr, Cr at 1.5 Å, Cr at 3.0 Å", "ScAl₃ ends, before relaxing and in one cell of its face, in Al₂, ScAl at 2.0 Å", "the potential has no spin, and was given V in place of Cr", "in the search, magnetic Cr kept its bulk's structure throughout"], "other_endings": ["in the same DFT with ScAl₃ ending in ScAl, Al₂ at 2.0 Å, which ranks 0.89 J/m² behind: contact potential −0.01 eV and work of separation 3.16 J/m², with a bare work function of 3.83 eV for ScAl₃ and Al–Cr nearest across (its joined cell's furthest atom, of Al, moved 0.17 Å)"], "bonding": "shortest distance across 2.62 Å (Al–Cr, the film's atom first); contacts within 1.17 times their covalent radii and 0.7 Å of both atoms' shortest: Al–Cr 57.4 per nm² at 2.62–3.03 Å", "magnetism": ["bulk Cr is antiferromagnetic, with 2.7 µB on Cr, which came lowest from 3 collinear starts in VASP's r²SCAN before it was relaxed, by 293 meV for each magnetic atom; longer and non-collinear orders weren't tried, and the real crystal's may differ", "in our DFT code's spheres, which differ from VASP's, its magnetic atoms nearest the interface have 2.4 to 2.7 µB on Cr, against 3.3 µB on Cr at the bare face; inside the slab they have 2.5 µB on Cr", "Cr's cells are counted as magnetic ones, and its slab's moments needn't cancel", "with spins started as in the bulk, the joined cell has −0.7 µB, and its parts 0.0"], "moments_of_the_structures_atoms_bohr_magnetons": [-3.28, 2.65, -2.46, 2.52, -2.46, 2.52, -2.32, 2.66, -3.28, 2.65, -2.46, 2.52, -2.46, 2.51, -2.32, 2.41, 0.0, -0.0, 0.0, 0.0, 0.0, -0.0, 0.01, 0.01, 0.09, 0.02, -0.04, -0.04], "structure": {"cell_A": [[2.951, 2.951, 0.0], [-2.951, 2.951, 0.0], [0.0, 0.0, 35.84]], "symbols": "Cr Cr Cr Cr Cr Cr Cr Cr Cr Cr Cr Cr Cr Cr Cr Cr Sc Al Al Al Sc Al Al Al Sc Al Al Al", "substrate_atoms": 16, "positions_from_the_learned_potential_A": [[1.48, 1.48, 6.91], [0.0, 0.0, 8.38], [1.48, 1.48, 9.86], [0.0, 0.0, 11.33], [1.48, 1.48, 12.81], [0.0, 0.0, 14.28], [1.48, 1.48, 15.76], [0.0, 0.0, 17.24], [1.48, 4.43, 6.91], [0.0, 2.95, 8.38], [1.48, 4.43, 9.86], [0.0, 2.95, 11.33], [1.48, 4.43, 12.81], [0.0, 2.95, 14.28], [1.48, 4.43, 15.76], [0.0, 2.95, 17.24], [-0.0, 2.95, 28.93], [0.0, 5.9, 28.93], [-1.48, 1.48, 26.95], [-1.47, 4.43, 26.95], [0.0, 2.95, 24.9], [0.0, 5.9, 24.91], [1.47, 4.42, 22.9], [-1.48, 4.42, 22.9], [-0.0, 2.95, 20.93], [-0.0, 5.9, 20.87], [1.47, 4.43, 18.85], [-1.47, 4.43, 18.85]], "relaxed_positions_A": [[1.48, 1.48, 6.91], [0.0, 0.0, 8.38], [1.48, 1.48, 9.86], [0.0, 0.0, 11.33], [1.48, 1.48, 12.82], [-0.0, 0.0, 14.28], [1.48, 1.48, 15.79], [-0.0, 0.0, 17.15], [1.48, 4.43, 6.91], [0.0, 2.95, 8.38], [1.48, 4.43, 9.86], [0.0, 2.95, 11.33], [1.48, 4.43, 12.82], [0.0, 2.95, 14.29], [1.48, 4.43, 15.79], [0.0, 2.95, 17.23], [-0.0, 2.95, 28.97], [-0.0, 5.9, 28.96], [-1.48, 1.48, 26.98], [-1.47, 4.43, 26.98], [-0.0, 2.95, 24.93], [0.0, 5.9, 24.94], [1.48, 4.43, 22.91], [-1.47, 4.43, 22.91], [0.0, 2.95, 20.88], [0.0, 5.9, 20.87], [1.48, 4.43, 18.82], [-1.48, 4.43, 18.82]], "largest_force_eV_per_A": 0.04}, "run_times": ["structure search with the learned potential PET-MAD and D3 (28 atoms): 75 s on 16 vCPUs (AMD EPYC).", "r²SCAN+rVV10 relaxation of a slab in our DFT code, 5 runs (12 to 28 atoms): 14 to 192 s each on 16 vCPUs (AMD EPYC, Intel Xeon).", "r²SCAN+rVV10 single point of a slab in our DFT code, 5 runs (12 to 28 atoms): 8 to 132 s each on 16 vCPUs (Intel Xeon)."]}